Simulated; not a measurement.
{"step": "CH2CC* → CHCC* + H*", "face": "η₂-CuAl(001)", "about": "Part of a network of reactions for the thermal atomic layer deposition of CuAl on itself. The slab was cut from the crystal at rev-vdW-DF2's lattice (a = 12.064, b = 4.085, c = 6.914 Å), and is 11.3 Å thick, with its lowest 70% of atoms held and Al and Cu outermost. That cell is monoclinic, with β = 124.9°. In rev-vdW-DF2 it had the lowest surface energy of 43 endings of 6 low-index faces that aren't polar, each in its smallest cell, at chemical potentials midway between those of the film's equilibria with its two neighbouring solids. In rev-vdW-DF2's tests of this slab with Cl, CO and an adatom, a finer k-mesh than the energies' moved an energy of adsorption by up to 0.02 eV (1.6%), a wider cell (where the site was the same) by 0.01 eV (1.1%), and more held layers by 0.05 eV (3.6%), where the percentages are of those energies' mean size. The film is taken to be this form of the crystal, though it may grow in another, or be amorphous.", "method": "Plane-wave PAW DFT in our DFT code. rev-vdW-DF2 made the structures and vibrations, from starts that learned potentials proposed, and r²SCAN+rVV10, optB88-vdW and RPBE are single points on those structures. optB88-vdW is close kin to rev-vdW-DF2, so their agreement shows little, and RPBE has no dispersion, so it binds large fragments too weakly. A star marks what is adsorbed. Each fragment is alone in its cell on a clean face, where a film that grows is crowded and rough. Energies are electronic, with no zero-point energy unless they say so. The slab is Al60Cu55, with its lowest 80 atoms held, in a cell of 1.23 nm² by 27.5 Å, with a dipole correction. Its k-mesh is 2×2 shifted for structures and 3×3 shifted for energies, which are extrapolated from a Gaussian smearing of 0.2 eV. Each energy had a search for lower electronic states. rev-vdW-DF2's also tested for a magnet, and the other methods have spin only where it found one. Wavenumbers are with the slab held still, so by the reduced mass the stretch of a bond to one of its atoms is too low, by up to about half where that atom is much the lighter. Reactants and products are each at their lowest found, and apart, from runs that aren't among those timed here. Atoms count as bonded within 1.22 times the sum of their covalent radii plus 0.1 Å, and hollows of different stacking aren't told apart.", "search": "The learned potential PET-MAD began 18 scans and 40 guesses with the bonds half made, and refined the lowest, which it also tried at 24 other places. Another learned potential climbed from 32 copies of the lowest tops. DFT tried 4 of the lowest paths, and a lower one may exist. Moves between sites and conformers are taken to be faster than the step. One calculator jumped between all these structures, which is the likely cause of any warning on its trajectory's energy.", "known_errors": ["Against 15 barriers of small molecules on Ru, Rh, Ir and NiAl, derived from measurements (three are those of functionals that match molecular beams, one of them RPBE), the mean absolute error was 0.41 eV (46% of the mean size) in rev-vdW-DF2, 0.50 (55%) in r²SCAN+rVV10, 0.35 (39%) in optB88-vdW and 0.16 (18%) in RPBE. On average rev-vdW-DF2 put the 7 from the gas 0.56 eV (77%) too low, the 5 splittings on the surface 0.29 eV (31%) too low and the 3 recombinations 0.28 eV (22%) too high. In rev-vdW-DF2, 29 differences between them of over 0.2 eV (0.87 on average) were 58% off, and 86% had the right sign. So rev-vdW-DF2 missed our pass mark (0.2 eV and 25%, with differences under 50% off and 85% right in sign). RPBE met it. Trends between faces are barely tested. No measured case had a halogen, a precursor or a large ligand, or was on Mo or a silicide.", "A random 162 steps were searched again on PET-MAD alone, about three times as hard and from another seed. In rev-vdW-DF2 its top was over 0.1 eV lower (about 14% of a typical barrier) in 24, and that much higher in 11. Only 10 of the lower ones were converged saddles that lead to the products, and those were at most 0.5 eV lower.", "As a test of the program alone, VASP made r²SCAN+rVV10 single points on the same structures for 1099 steps of smaller fragments without spin. Its barriers differed from our DFT code's by a mean 0.004 eV (0.6% of their mean size), and by at most 0.03."], "outcome": "The top is a saddle that was converged on DFT's forces, with a negative curvature along its mode. DFT relaxations from its two sides gave the structures before and after it. Those could stop at 0.05 eV/Å, so either may be a shelf and no true minimum.", "top_above_the_reactants_eV": {"rev-vdW-DF2": 1.24, "r²SCAN+rVV10": 1.34, "optB88-vdW": 1.19, "RPBE": 1.16, "range": "0.18 eV, 15% of their mean size (0.15 eV without RPBE)"}, "reaction_energy_eV": {"rev-vdW-DF2": 0.56, "r²SCAN+rVV10": 0.63, "optB88-vdW": 0.45, "RPBE": 0.51, "range": "0.18 eV, 33% of their mean size (0.18 eV without RPBE)", "signs": "agree"}, "rates": {"about": "By transition-state theory, at kT/h over the highest in free energy of the top and the two sides, with no tunnelling, diffusion or count of equivalent paths. Where two fragments meet, a constant is per site, and is to be multiplied by both coverages. The adsorbate's atoms vibrate harmonically on a rigid slab, with imaginary modes and those under 50 cm⁻¹ raised to that, which understates the entropy of what is loosely bound.", "°C": [200, 300, 400], "forward": {"rev-vdW-DF2_zero_point_change_to_the_top_eV": -0.18, "rev-vdW-DF2_prefactor_over_the_top_at_300_°C_per_s": "1.2e+13", "log10_rate_constant_per_s": {"rev-vdW-DF2": [1.7, 3.7, 5.2], "r²SCAN+rVV10": [0.6, 2.8, 4.4], "optB88-vdW": [2.2, 4.2, 5.6], "RPBE": [2.5, 4.4, 5.8], "range": [1.9, 1.6, 1.4], "range_without_RPBE": [1.6, 1.4, 1.2]}}, "backward": {"rev-vdW-DF2_zero_point_change_to_the_top_eV": -0.05, "rev-vdW-DF2_prefactor_over_the_top_at_300_°C_per_s": "5.9e+12", "log10_rate_constant_per_s": {"rev-vdW-DF2": [6.1, 7.3, 8.1], "r²SCAN+rVV10": [5.7, 7.0, 7.9], "optB88-vdW": [5.4, 6.7, 7.6], "RPBE": [6.3, 7.5, 8.3], "range": [0.9, 0.8, 0.7], "range_without_RPBE": [0.7, 0.6, 0.5]}}}, "in_rev-vdW-DF2": {"apart": {"CH2CC*": "C to 2 Al and 2 Cu; C to 2 Al; C to 1 Al", "CHCC*": "C to 2 Al; C to 1 Al and 1 Cu", "H*": "H to 1 Al"}, "along_the_path": {"before": {"eV_against_the_top_on_the_structures_mesh": -1.27, "parting_C3–H4_Å": 1.1, "bonded": "C to 2 Al; C to 1 Al (×2)"}, "top": {"eV_against_the_top_on_the_structures_mesh": 0.0, "parting_C3–H4_Å": 1.72, "bonded": "C to 2 Al; C to 1 Al; H to 1 Al and 1 Cu"}, "after": {"eV_against_the_top_on_the_structures_mesh": -0.28, "parting_C3–H4_Å": 3.09, "bonded": "C to 2 Al; C to 1 Al; H to 1 Al and 1 Cu"}}, "at_the_top": {"bonds_to_the_slab_Å": {"C1–Al(s)": [2.02, 2.07], "C3–Al(s)": [2.02], "H4–Cu(s)": [1.67], "H4–Al(s)": [1.95]}, "own_bonds_Å": {"C1–C2": 1.3, "C2–C3": 1.34, "C3–H5": 1.09}, "bader_charge_e": -2.06, "bader_charges_e": {"C1": -1.03, "C2": -0.36, "C3": -0.55, "H4": -0.18, "H5": 0.07}, "work_function_eV": {"clean": 4.09, "with_it": 4.37}, "d_band_centre_of_the_bonded_atoms_when_clean_eV": -3.45, "largest_move_of_a_slab_atom_Å": 0.52, "wavenumbers_cm-1": "596i 160 261 344 387 405 579 585 627 725 928 994 1187 1761 3076", "structure_Å": "C1 0.00 0.00 1.53; C2 0.67 -0.95 2.09; C3 1.27 -2.15 2.17; H4 0.01 -2.93 1.30; H5 1.50 -2.70 3.08; Al(s) 1.24 0.86 0.19; Al(s) -1.62 -0.56 0.35; Al(s) 1.66 -2.77 0.29; Cu(s) -0.88 -3.03 -0.10"}}, "run_times": ["a search for a fragment's poses with the learned potential PET-MAD (120 atoms): 932 s on 16 vCPUs (Intel Xeon).", "a search for a step's saddles with the learned potential PET-MAD (120 atoms): 815 s on 16 vCPUs (Intel Xeon).", "rev-vdW-DF2 search for a saddle and its ends in our DFT code, with the learned potential PET-MAD choosing the steps, 2 runs (120 atoms): 673 to 1,907 s each on 16 vCPUs (AMD EPYC, Intel Xeon).", "rev-vdW-DF2 relaxation of a slab in our DFT code (115 atoms): 109 s on 16 vCPUs (Intel Xeon).", "rev-vdW-DF2 single point on a slab in our DFT code, with a search for lower electronic states, 3 runs (115 to 120 atoms): 61 to 696 s each on 16 vCPUs (AMD EPYC, Intel Xeon).", "r²SCAN+rVV10 single point on a slab in our DFT code, with a search for lower electronic states, 2 runs (115 to 120 atoms): 171 to 279 s each on 16 vCPUs (AMD EPYC).", "optB88-vdW single point on a slab in our DFT code, with a search for lower electronic states, 2 runs (115 to 120 atoms): 72 to 266 s each on 16 vCPUs (AMD EPYC, Intel Xeon).", "RPBE single point on a slab in our DFT code, with a search for lower electronic states, 2 runs (115 to 120 atoms): 43 to 120 s each on 16 vCPUs (AMD EPYC, Intel Xeon).", "searches for saddles and their ends with a learned potential, and not DFT (120 atoms): 16 s on one shared H100.", "rev-vdW-DF2 force constants of an adsorbate by finite differences in our DFT code (120 atoms): 970 s on 16 vCPUs (AMD EPYC)."]}